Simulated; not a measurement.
{"subject": "Diffusion of one Na adatom on Ag(110)", "series": ["Adatoms on Ag(110), in which the adatom changes", "Na adatoms on metals' fcc (110) faces, in which the substrate's metal changes"], "substrate": "The cell has Ag₈₄ and one adatom, in 11.53 × 12.23 Å at 90°, and is 24.1 Å high. It was cut from the fcc crystal (a = 4.077 Å in r²SCAN+rVV10), with close-packed rows along x, and its lowest 36 atoms are held. The clean slab was relaxed in each semilocal method, also from one random shake, which found nothing lower by over 0.02 eV. No other reconstruction was tried, whatever the real face does.", "method": {"r²SCAN+rVV10": "Plane-wave PAW in the DFT code, with a cutoff of 450 eV (the middle of a smooth one), 3 × 3 k-points centred on Γ, Gaussian smearing of 0.15 eV extrapolated to zero, and a dipole correction. Sites and saddles were run without spin, unless a test of each found a lower magnetic state. Each site and saddle is converged to 0.03 eV/Å on DFT's own forces, and each saddle's DFT curvature along its path is negative or nearly zero, unless a doubt says otherwise. Forces had an SCF tolerance of 1e-6 eV an atom, which is looser than the default. Each energy had the default, and the program's search for lower electronic states.", "PBEsol": "Converged in the same way at its own lattice constant (-0.6%), with a cutoff of 420 eV. Its points began at r²SCAN+rVV10's, and it had no search of its own for other sites or paths.", "RPBE": "Converged in the same way at its own lattice constant (+3.3%), with a cutoff of 420 eV. Its points began at r²SCAN+rVV10's, and it had no search of its own for other sites or paths.", "search": "The learned potential PET-MAD-S v1.6.0, corrected to this case's 19 r²SCAN+rVV10 points, proposed the structures. From 7 unlike places it found 1 site and traced 2 paths between sites, and 2 exchanges with one surface atom, of which DFT followed the lowest if it came within about 0.6 eV of the hops. Every energy here is DFT's, but which sites a saddle joins, and the stability of each point in other directions, rest on that corrected potential.", "left_out": "The energies have no zero-point or thermal part, and no spin–orbit coupling. The cell is neutral, and the surface has no defects but those named."}, "known_errors": ["Against 87 measured barriers on flat faces, mostly of metals, r²SCAN+rVV10's median error is 26% (0.08 eV), more often too high than too low, which misses our mark of 20%. Between cases that share an adatom or a substrate and differ by over 0.1 eV, it has the right order in 169 of 186 pairs, with a mean error of 47% of the mean difference. The measurements have errors too, and those of different laboratories sometimes differ severalfold. On the 67 that all three have, the median errors are 25% in r²SCAN+rVV10, 26% in PBEsol and 19% in RPBE.", "Against 26 measured adsorption energies of metal atoms, nearly all on metals, r²SCAN+rVV10's median error is 26% (0.53 eV; always guessing the measured median gives 15%), and it binds too strongly in 21. That misses our mark of 10%.", "A harder search from other starts, begun on another potential, was made for 24 random cases of this sort. It changed none of 31 barriers by over 0.03 eV, and 2 more had a value in only one of the searches. Rearranged structures are only met by chance, and it met one over 0.1 eV below the usual search's lowest in 1 of those cases. In one its lowest site was 1.6 eV (20%) higher.", "In 15 random cases on flat metals, two more layers with a finer k-mesh and more vacuum changed barriers by a mean of 0.01 eV (2% of their mean size) and at most 0.03 eV, and adsorption energies by a mean of 0.04 eV (1% or less of their mean size) and at most 0.14 eV. In 1 case the larger cell gave no barrier. In one more the two cells' lowest sites were unlike structures, 2.8 eV apart.", "In 11 random cases on flat metals, a wider cell changed barriers by a mean of 0.01 eV (3% of their mean size) and at most 0.07 eV, and adsorption energies by a mean of 0.04 eV (1% of their mean size) and at most 0.11 eV. In one more the two cells' lowest sites were unlike structures, 1.1 eV apart."], "meanings": "An adsorption energy is from the clean slab and the free atom, and is negative where the atom binds. A barrier for hopping is the highest saddle on the lowest route that was found from the adatom's lowest site to a copy of it, less that site's energy. A structure counts as rearranged, and not as a site, if an atom of the slab has left its place, or if the adatom lies over 2 Å below where it would touch the slab from above (by covalent radii). In an exchange the adatom takes a surface atom's place, and that atom becomes the adatom. Its barrier also counts from the lowest site.", "energies_eV": {"barrier for hopping, in the easiest direction": {"r²SCAN+rVV10": 0.074, "PBEsol": 0.085, "RPBE": 0.079}, "barrier for hopping, in any other direction": {"r²SCAN+rVV10": 0.467, "PBEsol": 0.48, "RPBE": 0.456}, "barrier for exchange with a surface atom": {"r²SCAN+rVV10": 0.527, "PBEsol": 0.555, "RPBE": 0.317}, "adsorption energy": {"r²SCAN+rVV10": -1.997, "PBEsol": -2.016, "RPBE": -1.609}}, "agreement_between_methods": ["The barrier for hopping spans 0.011 eV among these 3 methods, or 14% of their mean size.", "The adsorption energy spans 0.407 eV among these 3 methods, or 22% of their mean size.", "Of the easiest hop and exchange, the easiest hop is lower in r²SCAN+rVV10, PBEsol and RPBE.", "They agree on the sign of each energy that more than one of them gives."], "rates_per_second": {"about": "At 25, 100, 250 and 400 °C, for crossing one copy of that saddle from the site that its barrier counts from, by transition-state theory with no tunnelling or recrossing. Every method takes r²SCAN+rVV10's prefactors, which treat the adatom alone, on a held slab, as a quantum harmonic oscillator. The prefactors haven't been checked against measurements, and an error of 0.1 eV in a barrier changes a rate 49-fold at 25 °C and 5.6-fold at 400 °C.", "hopping, in the easiest direction": {"prefactor": "1.5e12, 1.5e12, 1.5e12, 1.5e12 (from vibrations of 1.8, 3.4 and 4.4 THz at the site, and 4.0 and 4.4 THz across the saddle)", "note": "The barrier is under 3 kT from 25 °C in r²SCAN+rVV10, and from 100 °C in PBEsol and RPBE. The motion is then no longer by separate hops, and the rate is only a scale.", "r²SCAN+rVV10": "8.4e10, 1.5e11, 2.9e11, 4.2e11", "PBEsol": "5.5e10, 1.1e11, 2.3e11, 3.5e11", "RPBE": "6.9e10, 1.3e11, 2.6e11, 3.8e11", "fastest_over_slowest": "1.5, 1.4, 1.3, 1.2"}, "hopping, in any other direction": {"prefactor": "2.3e12, 2.3e12, 2.3e12, 2.3e12 (from vibrations of 1.8, 3.4 and 4.4 THz at the site, and 2.3 and 5.0 THz across the saddle)", "r²SCAN+rVV10": "2.9e4, 1.1e6, 7.3e7, 7.3e8", "PBEsol": "1.8e4, 7.6e5, 5.5e7, 5.9e8", "RPBE": "4.5e4, 1.6e6, 9.3e7, 8.9e8", "fastest_over_slowest": "2.5, 2.1, 1.7, 1.5"}, "exchange with a surface atom": {"prefactor": "1.5e12, 1.5e12, 1.5e12, 1.5e12 (assumed to be that for hopping in the easiest direction, so these rates may be tenfold off or more)", "r²SCAN+rVV10": "1.8e3, 1.1e5, 1.3e7, 1.7e8", "PBEsol": "6.2e2, 4.8e4, 6.7e6, 1.0e8", "RPBE": "6.5e6, 7.8e7, 1.3e9, 6.3e9", "fastest_over_slowest": "1.1e4, 1.6e3, 2.0e2, 61"}}, "routes_in_r²SCAN+rVV10": {"barrier for hopping, in the easiest direction": "The route runs along the close-packed rows. On the corrected potential the route has 1 move, of 2.9 Å, and advances by (-2.9, 0.0) Å.", "barrier for hopping, in any other direction": "The route runs across the close-packed rows. On the corrected potential the route has 1 move, of 4.1 Å, and advances by (0.0, -4.1) Å.", "barrier for exchange with a surface atom": "On the corrected potential the Ag atom that is pushed out ends 5.3 Å from where the adatom was, across the close-packed rows."}, "sites_and_saddles_in_r²SCAN+rVV10": {"lowest site": {"place": "a hollow of the trough", "nearest_neighbours_A": "1 Ag at 3.07, 1 Ag at 3.08, 1 Ag at 3.09, 2 Ag at 3.10", "height_over_the_clean_slab's_outermost_atom_A": 1.75, "most_displaced_atom_of_the_slab": "Ag, by 0.05 Å", "adatom's_Bader_charge_e": 0.81, "adatom's_Hirshfeld_moment_muB": 0.0, "change_in_the_work_function_eV": -0.66, "atoms_around_the_adatom_A": "Na 0.00 0.00 0.00; Ag -0.02 0.00 -3.07; Ag 1.42 -2.09 -1.77; Ag 1.42 2.09 -1.77; Ag -1.45 -2.08 -1.77; Ag -1.45 2.08 -1.77; Ag 2.85 0.00 -3.05"}, "saddle of the hop in the easiest direction": {"energy_over_the_lowest_site_eV": 0.074, "place": "a long bridge, in the trough", "nearest_neighbours_A": "2 Ag at 2.85, 2 Ag at 3.35", "height_over_the_clean_slab's_outermost_atom_A": 1.78, "most_displaced_atom_of_the_slab": "Ag, by 0.15 Å", "adatom's_Bader_charge_e": 0.81, "adatom's_Hirshfeld_moment_muB": 0.0, "change_in_the_work_function_eV": -0.68, "adatom's_rough_share_of_the_motion_along_the_path": 0.99, "atoms_around_the_adatom_A": "Na 0.00 0.00 0.00; Ag -0.01 -2.18 -1.83; Ag -0.01 2.19 -1.84; Ag 1.41 0.00 -3.03; Ag -1.43 0.00 -3.03; Ag 2.85 -2.06 -1.76; Ag 2.85 2.06 -1.76; Ag -2.87 -2.05 -1.76; Ag -2.87 2.06 -1.77"}, "saddle of the hop in another direction": {"energy_over_the_lowest_site_eV": 0.467, "place": "a short bridge, on a row", "nearest_neighbours_A": "2 Ag at 2.85", "height_over_the_clean_slab's_outermost_atom_A": 2.37, "most_displaced_atom_of_the_slab": "Ag, by 0.08 Å", "adatom's_Bader_charge_e": 0.81, "adatom's_Hirshfeld_moment_muB": 0.0, "change_in_the_work_function_eV": -1.07, "adatom's_rough_share_of_the_motion_along_the_path": 0.98, "atoms_around_the_adatom_A": "Na 0.00 0.00 0.00; Ag -1.46 0.00 -2.44; Ag 1.47 0.00 -2.44; Ag 0.01 2.05 -3.69; Ag 0.01 -2.05 -3.69; Ag -4.31 0.00 -2.36; Ag -1.43 4.07 -2.37; Ag -1.43 -4.08 -2.37; Ag 1.45 4.07 -2.37; Ag 4.33 0.00 -2.36; Ag 1.45 -4.08 -2.37"}, "saddle of the exchange": {"energy_over_the_lowest_site_eV": 0.527, "nearest_neighbours_A": "2 Ag at 3.01, 1 Ag at 3.05, 1 Ag at 3.13, 1 Ag at 3.32, 1 Ag at 3.34", "height_over_the_clean_slab's_outermost_atom_A": 1.19, "most_displaced_atom_of_the_slab": "Ag, by 2.06 Å, with its neighbours 1 Ag at 2.64, 1 Ag at 2.74, 1 Ag at 2.85, 1 Ag at 2.99, 1 Na at 3.01 Å", "adatom's_Bader_charge_e": 0.81, "adatom's_Hirshfeld_moment_muB": 0.0, "change_in_the_work_function_eV": -0.39, "adatom's_rough_share_of_the_motion_along_the_path": 0.23, "atoms_around_the_adatom_A": "Na 0.00 0.00 0.00; Ag 1.39 0.81 -2.54; Ag -0.73 -2.91 -0.23; Ag -1.49 0.81 -2.54; Ag -0.05 2.88 -1.23; Ag 2.86 -1.19 -1.19; Ag -2.85 -1.27 -1.19; Ag -0.06 -1.20 -3.96; Ag 2.82 2.83 -1.20"}, "end of the exchange": {"nearest_neighbours_A": "2 Ag at 3.05, 2 Ag at 3.08, 1 Ag at 3.11, 1 Ag at 3.37, 1 Ag at 3.47, 1 Ag at 3.52", "height_over_the_clean_slab's_outermost_atom_A": 0.75, "most_displaced_atom_of_the_slab": "Ag, by 3.06 Å, with its neighbours 1 Ag at 2.70, 1 Ag at 2.71, 1 Ag at 2.76, 1 Ag at 2.88, 1 Na at 3.08 Å", "place": "in the place of the atom that it pushed out", "adatom's_Bader_charge_e": 0.81, "adatom's_Hirshfeld_moment_muB": 0.0, "change_in_the_work_function_eV": -0.28, "atoms_around_the_adatom_A": "Na 0.00 0.00 0.00; Ag 2.92 -0.27 -0.81; Ag 1.40 1.73 -2.09; Ag -1.86 -2.40 0.52; Ag -2.98 -0.22 -0.75; Ag -1.49 1.75 -2.10; Ag 1.39 -2.28 -2.06; Ag -1.49 -2.28 -2.15; Ag -0.05 -0.26 -3.51; Ag -0.05 3.76 -0.77"}}, "clean_surface": {"work_function_eV": {"r²SCAN+rVV10": 4.19, "PBEsol": 4.29, "RPBE": 3.98}, "top_layer's_d_band_centre_from_the_Fermi_level_eV": {"r²SCAN+rVV10": {"Ag": -4.32}}}, "free_atom": {"moment_muB": {"r²SCAN+rVV10": 1.0, "PBEsol": 1.0, "RPBE": 1.0}}, "run_times": ["r²SCAN+rVV10 relaxation of a bulk metal in the DFT code (1 atoms): 8 s on 8 vCPUs (AMD EPYC).", "r²SCAN+rVV10 relaxation of a clean slab (84 atoms): 518 s on 16 vCPUs (AMD EPYC).", "search for sites and paths on the learned potential PET-MAD-S v1.6.0 (85 atoms): 218 s on 8 vCPUs (AMD EPYC).", "r²SCAN+rVV10 single points that steer the search in the DFT code, 3 runs (85 atoms): 19 to 24 s each on one H100.", "search for sites and paths on the learned potential PET-MAD-S v1.6.0, corrected to the DFT points so far, 2 runs (85 atoms): 414 to 448 s each on 8 vCPUs (AMD EPYC, Intel Xeon).", "r²SCAN+rVV10 points that settle a minimum, and its search for lower states, in the DFT code, 2 runs (85 atoms): 42 to 49 s each on one H100.", "r²SCAN+rVV10 points that settle a saddle, and its search for lower states, in the DFT code, 3 runs (85 atoms): 48 to 57 s each on one H100.", "r²SCAN+rVV10 single point of a clean slab, with the search for lower states, in the DFT code (84 atoms): 584 s on 16 vCPUs (AMD EPYC).", "r²SCAN+rVV10 states of a free atom in the DFT code (1 atoms): 26 s on 8 vCPUs (AMD EPYC).", "r²SCAN+rVV10 single points for the adatom's vibrations in the DFT code, 3 runs (85 atoms): 23 to 33 s each on one H100.", "PBEsol relaxation of a bulk metal in the DFT code (1 atoms): 8 s on 8 vCPUs (AMD EPYC).", "PBEsol relaxation of a clean slab, 2 runs (84 atoms): 24 to 316 s each on 16 vCPUs (AMD EPYC).", "PBEsol single point of a clean slab, with the search for lower states, in the DFT code (84 atoms): 492 s on 16 vCPUs (AMD EPYC).", "PBEsol states of a free atom in the DFT code (1 atoms): 9 s on 8 vCPUs (AMD EPYC).", "PBEsol points that settle a minimum, and its search for lower states, in the DFT code (85 atoms): 26 s on one H100.", "PBEsol points that settle a saddle, and its search for lower states, in the DFT code, 3 runs (85 atoms): 36 to 47 s each on one H100.", "RPBE relaxation of a bulk metal in the DFT code (1 atoms): 8 s on 8 vCPUs (AMD EPYC).", "RPBE relaxation of a clean slab, 2 runs (84 atoms): 24 to 328 s each on 16 vCPUs (AMD EPYC).", "RPBE single point of a clean slab, with the search for lower states, in the DFT code (84 atoms): 362 s on 16 vCPUs (AMD EPYC).", "RPBE states of a free atom in the DFT code (1 atoms): 10 s on 8 vCPUs (AMD EPYC).", "RPBE points that settle a minimum, and its search for lower states, in the DFT code (85 atoms): 43 s on one H100.", "RPBE points that settle a saddle, and its search for lower states, in the DFT code, 3 runs (85 atoms): 30 to 35 s each on one H100."]}